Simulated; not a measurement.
{"formula": "MoAl5", "space_group": "R-3c", "property": "surface energy and work function", "of": {"face": "(1 0 -1 1)", "terminations": ["Al, with Al at 0.34 Å, Al at 0.68 Å, Al at 0.99 Å and Mo at 1.39 Å beneath it as cut", "Al, with Mo at 0.39 Å beneath it as cut"]}, "method": {"name": "r²SCAN on a slab", "program": "dft", "known_error": "In our r²SCAN tests, work functions were 0.2 eV too low on average and up to 0.7 (37 faces of 16 crystals), and five elements' mean surface energies within 21% of measurement; compounds' are untested."}, "notes": ["The surface stress is rough: in our test on one face of a metal, it went from 0.8 to 1.9 N/m with the mesh and the thickness.", "The cut breaks 39.2 Al–Al (2.71 to 2.92 Å) and 18.4 Mo–Al (2.71 to 2.83 Å) bonds per nm², for the two new faces together.", "The slab's two sides differ, so its energy and stress are their means, and any pair of numbers is in the order of the terminations.", "The slab is bare and stoichiometric. A learned potential (PET-OMat) chose its cut and starting positions, from which r²SCAN relaxed it, with its middle held. A reconstruction may have been missed, and no other thickness was tried.", "The remaining notes are on the crystal's structure and ground state.", "A real form can lie above another if it is made at high pressure or temperature. DFT can also misrank two forms, as r²SCAN puts rutile above anatase, and hcp Co above bcc."], "caution": "The crystal's structure or ground state is in some doubt; see the notes after the results.", "structure": {"cell": {"a": 4.904, "c": 26.196}, "sites": [["Mo", "6b", 0, 0, 0], ["Al", "12c", 0, 0, 0.169], ["Al", "18e", 0.344, 0, 0.25]], "relaxed_in": "r²SCAN", "starting_structure": "a measured one from the Crystallography Open Database", "slab": {"atoms": 36, "thickness_A": 12.6, "surface_cell": {"a": 4.9, "b": 9.18, "gamma": 105.5}}}, "values": {"mean_surface_energy_J_per_m2": 1.73, "work_function_eV": [4.1, 4.29], "mean_tensile_surface_stress_averaged_over_directions_N_per_m": 1.4, "outer_atoms_move_out_from_slab_middle_A": [{"Al": -0.27}, {"Al": -0.03}]}, "ground_state": {"method": "r²SCAN", "program": "dft", "energy_above_hull_meV_per_atom": 8, "magnetic_order": "none"}, "notes_on_the_results": {"notes": ["Another cut of this face gives 1.68 J/m², as the mean of its two sides.", "The remaining notes are on the crystal's structure and ground state.", "The crystal lies 8 meV per atom above another structure of this formula, a measured one (COD 1522874) in space group P6_322."]}, "run_times": {"this_property": ["The learned potential PET-OMat, first guess at the structure, which DFT may not use (12 atoms): 8 s on 4 vCPUs (AMD EPYC).", "The learned potential PET-OMat, screening and relaxations of candidate slabs, 3 runs (at most 112 atoms): from 61 s (1 face) to 3.5 min (14 faces) on 16 vCPUs (AMD EPYC), summing to 5.6 min.", "r²SCAN relaxation in a fixed cell, 5 runs (cell with vacuum): from 14 s (24 atoms, 64 k-points, 4 steps) to 64 s (72 atoms, 16 k-points, 6 steps) on 16 vCPUs (AMD EPYC), summing to 3.8 min.", "r²SCAN single point, 9 runs: from 11 s (24 atoms, 144 k-points, cell with vacuum) to 58 s (36 atoms, 72 k-points, cell with vacuum) on 16 vCPUs (AMD EPYC), summing to 5.1 min.", "Together these used 3.9 vCPU-hours.", "These runs were for 5 cuts of its faces together."]}}